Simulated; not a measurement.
{"formula": "Sr2Pt8Ge", "space_group": "Amm2", "property": "relaxed structure and formation energy", "method": {"name": "r²SCAN", "program": "our DFT code", "known_error": "On alloys and other crystals with few anions or none in our tests, it missed measured formation enthalpies by 0.05 eV per atom and volumes by 1.5% on average. Its competing phases and elements may have used any of our builds. Put on one zero, their energies agreed within 0.13 meV per atom in nine of ten, but about one magnetic run in fifty ended in another state."}, "notes": ["A learned potential took the relaxation's first steps, and DFT finished it. No distortion of lower symmetry was looked for, except any that an order of spins or orbitals brings, so the crystal may be unstable against one.", "The values with spin–orbit coupling rest on a further run, with no atom moved. All the others leave it out. In our tests on six compounds, our DFT code and VASP differed by 0.01 eV per atom on average in the coupling's effect on the formation energy.", "The hull is built from a list of measured and predicted phases of these elements, in the same method. Most of those were relaxed by a learned potential and then loosely by DFT, which in a few left the potential's cell as it was.", "In our tests the cohesive energies of 22 transition metals missed by 0.4 eV per atom on average, and a compound carries its elements' errors in proportion.", "The states at the Fermi level are averaged over about 0.1 eV.", "A label such as Pt1 counts that element's sites, in the structure's order.", "The formation energy is relative to fcc Sr (ferromagnetic in r²SCAN, unlike the real metal; the moments lower that metal by about 8 meV per Sr atom), fcc Pt and diamond Ge.", "Our list of phases has no other structure of this formula, so none was compared."], "values": {"formation_energy_eV_per_atom": -0.705, "energy_above_hull_meV_per_atom": 0, "cohesive_energy_eV_per_atom": 5.52, "band_gap_eV": 0.0, "states_at_fermi_level_per_eV_per_atom": 0.48, "unenhanced_sommerfeld_coefficient_mJ_per_K2_per_mol_of_atoms": 1.14, "density_g_per_cm3": 14.32, "volume_Å3_per_atom": 19.06, "magnetic_order": "none", "formation_energy_with_spin_orbit_eV_per_atom": -0.668, "band_gap_with_spin_orbit_eV": 0.0, "states_at_fermi_level_with_spin_orbit_per_eV_per_atom": 0.5, "dimensions_of_bonding": 3, "is_polar": true, "nearest_neighbours_Å": {"Pt–Ge": 2.34, "Pt–Pt": 2.65, "Sr–Pt": 3.1}, "neighbours": {"Sr": "15 Pt at 3.10 to 3.53 Å and 2 Ge at 3.37 Å", "Pt1": "2 Ge at 2.50 Å (116° apart), 6 Pt (2 at 2.82 and 4 at 2.93 Å) and 4 Sr (2 at 3.51 and 2 at 3.53 Å)", "Pt2": "1 Ge at 2.34 Å, 4 Pt (2 at 2.74 and 2 at 2.82 Å) and 4 Sr at 3.17 Å", "Pt3": "8 Pt (6 at 2.65 to 2.68 and 2 at 3.26 Å) and 3 Sr (1 at 3.10, 1 at 3.12 and 1 at 3.16 Å)", "Pt4": "1 Ge at 2.42 Å, 7 Pt at 2.65 to 2.93 Å and 4 Sr (2 at 3.47 and 2 at 3.50 Å)", "Pt5": "8 Pt at 2.67 to 2.82 Å and 4 Sr at 3.42 Å [icosahedron]", "Ge": "5 Pt (1 at 2.34, 2 at 2.42 and 2 at 2.50 Å) and 4 Sr at 3.37 Å [1 more Pt at 3.18 Å]"}, "lowest_mixture_of_other_formulas": [{"formula": "SrPt5", "space_group": "P6/mmm", "share_of_atoms": 0.545, "formation_energy_eV_per_atom": -0.601, "structure_is_from": "the Materials Project"}, {"formula": "SrPt3Ge", "space_group": "Cmcm", "share_of_atoms": 0.455, "formation_energy_eV_per_atom": -0.825, "structure_is_by_analogy": true}], "energy_above_that_mixture_meV_per_atom": -3}, "structure": {"cell": {"a": 4.245, "b": 17.885, "c": 5.524}, "sites": [["Sr", "4d", 0, 0.1217, 0], ["Pt", "2a", 0, 0, 0.4974], ["Pt", "2b", 0.5, 0, 0.1614], ["Pt", "4d", 0, 0.2017, 0.4979], ["Pt", "4e", 0.5, 0.1131, 0.4968], ["Pt", "4e", 0.5, 0.2496, 0.7469], ["Ge", "2b", 0.5, 0, 0.7379]], "relaxed_in": "r²SCAN", "before_relaxation": {"source": "a guess, made by putting other elements into another crystal's structure, and relaxing or resizing it with learned potentials", "space_group": "Amm2", "cell": {"a": 4.252, "b": 17.969, "c": 5.501}, "sites": [["Sr", "4d", 0, 0.1212, 0], ["Pt", "2a", 0, 0, 0.4976], ["Pt", "2b", 0.5, 0, 0.1609], ["Pt", "4d", 0, 0.2026, 0.4966], ["Pt", "4e", 0.5, 0.1137, 0.4943], ["Pt", "4e", 0.5, 0.2491, 0.748], ["Ge", "2b", 0.5, 0, 0.7336]]}}, "notes_on_the_results": {"notes": ["The relaxed crystal is itself among the listed phases, one built by analogy with a form of La₂Pt₈Ge.", "No lower state came from starting with parallel spins."]}, "run_times": {"relaxation_and_ground_state": ["The learned potential PET-MAD, first guess at the structure, which DFT may not use (11 atoms): 12 s on 4 vCPUs (AMD EPYC).", "Our DFT code, r²SCAN single point, 5 runs (11 atoms): from 18 s (48 k-points, spin-polarised) to 42 s (432 k-points) on 4 vCPUs (AMD EPYC), summing to 2.4 min.", "Our DFT code, r²SCAN relaxation, 2 runs (11 atoms): 15 s (224 k-points, 5 steps) and 24 s (432 k-points, 4 steps) on 16 vCPUs (AMD EPYC).", "Our DFT code, r²SCAN single point with band energies (11 atoms, 240 k-points, bands at 182 k-points): 22 s on 16 vCPUs (AMD EPYC).", "Our DFT code, r²SCAN single point with density of states (11 atoms, 96 k-points, 768-point k-mesh for the density of states): 17 s on 16 vCPUs (AMD EPYC).", "Our DFT code, r²SCAN+SOC single point with density of states (11 atoms, 96 k-points, 768-point k-mesh for the density of states): 70 s on 16 vCPUs (AMD EPYC).", "Together these used 50 vCPU-minutes."]}}